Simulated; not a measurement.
{"formula": "KMnF3", "space_group": "Pm-3m", "property": "relaxed structure and ground state", "method": {"name": "vdW-DF-cx", "program": "VASP 6.6.1", "in_general": "The crystal is relaxed with density functional theory in VASP, a plane-wave PAW code, using vdW-DF-cx, a nonlocal van der Waals functional, with spin. DFT starts from a learned potential's guess (PET-MAD or PET-OMat) where that lies near the starting structure, and from the starting structure too where the guess goes far. A few collinear magnetic orders are tried wherever a moment survives, and the relaxation keeps the starting symmetry unless such an order lowers it. All this is at 0 K, for perfectly ordered crystals, without zero-point energy, spin–orbit coupling or a Hubbard U. VASP gives the energies, forces and stresses, and our own optimiser moves the atoms and the cell, with the stress corrected for the finite cutoff.", "caveats": ["This functional's exchange is a GGA's, which makes a magnetic insulator's gap far too narrow, or closes it. In our test rev-vdW-DF2 gave NiCl₂ 1.0 eV, where HSE06 gave 4.2."]}, "notes": ["This functional's exchange is a GGA's, which makes a magnetic insulator's gap far too narrow, or closes it. In our test rev-vdW-DF2 gave NiCl₂ 1.0 eV, where HSE06 gave 4.2."], "values": {"volume_Å3_per_atom": 14.72, "density_g_per_cm3": 3.41, "formation_energy_eV_per_atom": -2.625, "band_gap_eV": 2.62, "least_direct_gap_eV": 2.78, "magnetic_order": "antiferromagnetic", "net_spin_moment_μB_per_formula_unit": 0.0, "largest_atomic_spin_moment_μB": 4.11}, "structure": {"cell": {"a": 4.191}, "sites": [["K", "1a", 0, 0, 0], ["Mn", "1b", 0.5, 0.5, 0.5], ["F", "3c", 0, 0.5, 0.5]], "relaxed_in": "vdW-DF-cx", "starting_structure": "a measured one from the Crystallography Open Database", "before_relaxation": {"space_group": "Pm-3m", "cell": {"a": 4.189}, "sites": [["K", "1a", 0, 0, 0], ["Mn", "1b", 0.5, 0.5, 0.5], ["F", "3c", 0, 0.5, 0.5]]}}, "measured": ["Measured at 298 K: a = 4.189 Å (Ivanov et al., Acta Crystallographica B, 2004; COD 2102562). The relaxed volume is 0.1% larger."], "notes_on_the_results": {"notes": ["Relaxed KMnF₃: space group Pm-3m, 5 atoms in the primitive cell, 14.72 Å³ per atom, 3.41 g/cm³", "Neighbours: K has 12 F at 2.96 Å [KF₁₂ cuboctahedron]. Mn has 6 F at 2.10 Å [MnF₆ octahedron]. F has 2 Mn at 2.10 Å (180° apart) and 4 K at 2.96 Å. The shortest K–Mn distance is 3.63 Å.", "Formation energy: −2.625 eV per atom, from bcc K (space group Im-3m), antiferromagnetic fcc Mn (space group Fm-3m, not its usual form) and F₂ molecules.", "Magnetism: antiferromagnetic, with no net moment. Spins are opposed in all of the Mn–Mn pairs at 4.19 Å and in none at 5.93 Å. The spins form alternating (111) layers, 2.4 Å apart. The pairs that F bridges at over 140° are Mn–F–Mn at 4.19 Å (180°), all opposed. The moments within atomic spheres, whose radii are about 0.4 of each atom's shortest bond and so grow with it, are Mn ±4.11 μB.", "This is the lowest state found from four collinear starts. On the structure relaxed from parallel spins, rougher runs with fewer k-points give the states these energies in meV per Mn, by the share of Mn–Mn pairs that are opposed: this order (all at 4.20 Å), −67; 2/3 at 4.20 Å, −47; 1/3 at 4.20 Å, −27; parallel, 0. With each relaxed and with the full k-points, this state lies 75 meV per Mn below parallel spins.", "Band gap (vdW-DF-cx): 2.62 eV, indirect. The least direct gap is 2.78 eV. That is in the zone of the magnetic cell, which is twice as large as the crystal's primitive cell and folds its bands."]}, "run_times": {"this_calculation": ["VASP, vdW-DF-cx single point, 9 runs (spin-polarised): from 18 s (5 atoms, 54 k-points, light settings) to 57 s (10 atoms, 5×5×5 k-mesh) on 16 vCPUs, summing to 5.0 min.", "The learned potential PET-OMat, finite-difference Hessian to precondition DFT's relaxation, 2 runs: 9 s (5 atoms) and 9 s (10 atoms) on 4 vCPUs (AMD EPYC).", "VASP, vdW-DF-cx relaxation, 2 runs (spin-polarised): 50 s (5 atoms, 54 k-points, 2 steps) and 93 s (10 atoms, 3×3×3 k-mesh, 3 steps) on 16 vCPUs (Intel Xeon).", "VASP, vdW-DF-cx single point with band energies (10 atoms, 5×5×5 k-mesh, bands at 45 k-points, spin-polarised): 2.0 min on 16 vCPUs (Intel Xeon).", "Together these used 2.5 vCPU-hours."]}}